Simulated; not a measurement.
{"material": "amorphous SiO₂/largely crystalline HfO₂ with an oxide layer of 75% Ti and 25% C", "family": "dipole layers between amorphous silica and largely crystalline hafnia", "design": {"dopant": "Ti", "codopant": "C", "share": 25}, "added_cations_1e14_per_cm2": {"C": 1.81, "Ti": 5.44}, "method": "Learned potentials made this structure. NEP89 quenched the two films, and PET-MAD relaxed them, and then, with every mass set to 25 u, melted the middle of the stack at 5000 K, held it at 3200 K for 4.5 ps, cooled it to 1400 K in 9 ps and then to 100 K, and relaxed it. r²SCAN at 500 eV (PAW, Γ point, dipole correction) then relaxed it for up to 12 steps, towards 0.12 eV/Å. Atoms tagged 0 stayed where the potentials put them, and those tagged 2 moved as one body. The undoped stacks' and crystalline oxides' values were calculated beforehand in the DFT code, with the same PAW files. A threshold shift is the vacuum step of a blank, which is the same stack with a layer of HfO₂, less this stack's. In trials with C alone, no chain of bonds joined the silica to the hafnia in 12 of 16 cells. The shift of such a cell is that of two separate faces with the oxide between them, and not of a bonded gate stack. About half of the carbon was free CO₂.", "check_against_measurements": "This method missed its check: for six elements, differences between mean shifts were 0.32 V off, where 0.25 was allowed and predicting no change gives 0.44. That supports a large change's direction, and not its size. The other quantities are unchecked. No measured shift was compared for C. Measured with Ti alone, in other stacks: about +0.25 V for 1 nm of its oxide (Maeng et al., Applied Physics Letters 96, 082905, 2010).", "limits": "There is no silicon channel, gate metal or fixed charge, and the layer was put at the interface by hand. The potentials have no explicit long-range electrostatics. PET-MAD's energies favour large dipoles more than r²SCAN's do, so it probably exaggerates differences between layers. The slab's free faces can set its gap. The melt's height is fixed by an assumed volume for each oxide, which the added thickness mostly repeats.", "note": "This is one small glass. Its step scatters from glass to glass by 0.6 to 1.2 V, depending on the layer, so only the mean of many is a prediction. A state's shares are as the DFT code divides it among the atoms, and another division would give other shares.", "zero_of_the_shifts": "The blank only adds HfO₂ to HfO₂, which should shift nothing, yet its vacuum step lies 0.26 ± 0.05 V from that of the stack with no layer, for an unknown cause. So the zero of these shifts is unsure by about that much, and those from the blank were mostly more negative than the measured ones. This layer's mean shift is negative from the blank and positive from the stack with no layer, so the calculation doesn't show which way it moves a threshold.", "threshold_shift_of_all_cells_V": {"mean": -0.143, "standard_error": 0.059, "cells": 124, "mean_from_the_stack_with_no_layer": 0.131}, "r2SCAN": {"vacuum_step_hafnia_less_silica_eV": -1.341, "slab_gap_eV": 3.358, "highest_filled_state_shares": {"Si": 0.01, "O": 0.95, "Hf": 0.0, "Ti": 0.0, "C": 0.03}, "lowest_empty_state_shares": {"Si": 0.0, "O": 0.2, "Hf": 0.04, "Ti": 0.75, "C": 0.0}, "threshold_shift_V": -0.167, "largest_force_left_eV_per_angstrom": 0.435, "dopants": {"C": {"effective_coordination_number": 2.31, "oxygen_bond_angstrom": 1.217, "share_of_its_oxygens_on_Si": 0.4, "share_of_its_oxygens_on_Hf": 0.2}, "Ti": {"effective_coordination_number": 4.08, "oxygen_bond_angstrom": 1.853, "share_of_its_oxygens_on_Si": 0.22, "share_of_its_oxygens_on_Hf": 0.78}}, "Si_O_Si_bridges": 42, "oxygens_on_one_Si": 12, "O_O_bonds": 0}, "structure_from_the_learned_potentials": {"cell_angstrom": [10.5, 10.5, 30.0], "elements": "Si O O O O O O Si O Si O O Si O Si Si O O O O O O O Si O Si Si Si O Si O O Si O Si O O O Si Si O O O O O O Si Si O O O O O O Si Si O O O O O Si Si O O O O Si O Si O Si O Hf Hf O Hf Hf Hf O O Hf Hf O O Hf Hf O Hf O O O O O O O Hf O Hf Hf O O O Hf O O O O O O Hf O O Hf O O O Hf O O O Hf O O O Hf O Hf O O O O O O O Hf Hf O Hf Hf O O O O O O Ti Ti Ti Ti O O Ti O O O C O C Ti O O O O O O O O", "tags": "000101010101000101100110101010011100000101101001111000110010110010111110122221212221221211212122211112212211221111111222222112211121212112212111111111111111111111111111", "positions_angstrom": [[4.192, 7.309, 6.596], [10.113, 2.678, 7.272], [5.676, 0.878, 5.474], [3.15, 2.872, 11.115], [7.445, 2.252, 6.979], [4.19, 7.398, 12.481], [2.158, 2.069, 6.75], [5.396, 8.416, 12.049], [2.629, 6.923, 6.368], [0.228, 4.198, 15.007], [1.363, 6.406, 8.696], [2.382, 6.079, 11.158], [7.486, 5.762, 8.93], [6.693, 7.176, 8.817], [5.198, 10.013, 6.293], [8.308, 0.319, 10.075], [8.448, 8.192, 6.729], [7.753, 5.776, 10.553], [9.111, 8.064, 11.748], [10.499, 6.681, 6.329], [5.989, 3.708, 5.606], [5.403, 2.106, 12.149], [0.733, 8.067, 10.472], [3.377, 1.341, 7.546], [9.767, 1.85, 18.75], [1.363, 6.176, 7.069], [5.563, 0.237, 17.131], [5.959, 2.256, 6.356], [5.463, 9.897, 12.71], [1.162, 3.162, 7.432], [6.44, 9.789, 7.314], [8.746, 5.849, 12.912], [1.084, 6.48, 10.29], [1.296, 1.388, 13.182], [8.837, 1.728, 7.577], [5.156, 6.067, 6.236], [8.263, 9.516, 9.132], [6.666, 4.734, 7.976], [5.213, 7.354, 9.434], [9.883, 4.819, 12.332], [4.788, 8.552, 5.69], [4.413, 9.546, 17.075], [4.796, 6.033, 10.25], [4.737, 2.256, 7.456], [6.924, 0.512, 10.842], [1.644, 3.34, 8.988], [6.424, 5.077, 6.382], [6.299, 0.763, 12.314], [5.272, 1.139, 18.509], [4.229, 3.373, 17.021], [9.059, 3.411, 12.234], [8.926, 6.031, 8.247], [8.643, 1.626, 9.184], [3.774, 10.405, 6.962], [4.136, 3.087, 12.395], [8.066, 6.82, 11.821], [4.245, 7.67, 8.194], [7.83, 5.786, 5.882], [5.215, 8.619, 10.444], [1.404, 4.589, 6.746], [0.543, 4.68, 13.465], [10.317, 9.067, 11.357], [8.938, 6.659, 6.736], [8.978, 0.225, 6.964], [9.588, 3.029, 14.921], [2.813, 1.052, 9.043], [10.476, 5.45, 10.934], [2.185, 2.164, 10.053], [1.186, 1.185, 10.937], [3.91, 6.028, 11.623], [6.716, 7.519, 12.344], [8.029, 9.513, 7.522], [5.967, 9.21, 19.313], [9.509, 1.516, 24.099], [4.261, 9.35, 22.998], [0.762, 7.91, 24.523], [6.01, 1.514, 24.1], [6.231, 3.296, 16.395], [9.509, 6.766, 24.098], [4.389, 6.858, 20.89], [2.511, 8.233, 22.706], [7.758, 9.352, 23.002], [2.51, 6.762, 24.095], [4.246, 4.386, 20.791], [0.756, 5.47, 24.465], [0.76, 4.099, 22.997], [7.647, 8.248, 18.686], [7.755, 5.472, 24.472], [8.078, 3.219, 18.945], [0.674, 9.636, 20.764], [7.761, 2.664, 24.526], [7.6, 2.113, 17.258], [6.01, 2.985, 22.71], [0.778, 6.908, 20.584], [7.761, 7.914, 24.526], [4.259, 7.911, 24.524], [7.758, 4.102, 23.0], [2.301, 1.993, 18.876], [0.818, 8.341, 19.014], [5.937, 0.399, 20.392], [7.837, 9.682, 20.902], [2.51, 2.982, 22.705], [4.258, 2.661, 24.524], [2.46, 0.57, 20.43], [7.755, 0.223, 24.474], [9.498, 0.263, 22.515], [7.868, 7.281, 16.958], [5.352, 1.355, 15.949], [0.762, 2.661, 24.523], [2.505, 0.258, 22.513], [9.576, 5.786, 20.405], [6.022, 3.88, 18.995], [2.73, 7.381, 19.058], [4.09, 3.074, 19.128], [9.791, 4.416, 18.86], [6.864, 3.493, 14.556], [5.69, 6.853, 18.761], [0.76, 9.349, 22.998], [9.508, 8.237, 22.71], [6.005, 0.262, 22.514], [0.756, 0.22, 24.467], [4.26, 4.1, 22.997], [2.506, 5.508, 22.513], [4.214, 1.672, 20.665], [2.21, 9.944, 18.768], [6.01, 6.763, 24.099], [6.004, 5.511, 22.512], [2.526, 5.79, 20.432], [7.736, 4.589, 17.288], [9.724, 6.997, 18.626], [4.26, 0.22, 24.47], [1.29, 8.415, 17.012], [6.011, 8.236, 22.711], [4.086, 9.585, 20.82], [9.497, 5.512, 22.513], [6.061, 5.558, 20.316], [3.053, 2.413, 15.672], [9.509, 2.987, 22.71], [2.51, 1.513, 24.097], [9.437, 0.431, 20.406], [4.259, 5.469, 24.468], [7.775, 6.844, 20.24], [7.87, 4.362, 20.782], [0.752, 4.354, 20.9], [0.718, 1.743, 20.77], [9.585, 0.325, 15.92], [8.776, 0.546, 17.288], [8.263, 2.688, 13.744], [4.436, 8.043, 19.531], [0.834, 3.06, 19.431], [0.968, 9.864, 12.286], [1.535, 3.641, 15.75], [9.0, 5.901, 17.164], [7.628, 1.592, 20.164], [2.269, 0.67, 16.046], [3.608, 2.735, 13.858], [5.196, 6.544, 15.551], [4.881, 7.582, 15.177], [1.149, 0.705, 12.212], [2.542, 9.686, 16.967], [4.382, 4.704, 12.414], [2.384, 4.384, 19.011], [9.529, 10.436, 11.022], [9.359, 9.642, 18.709], [7.521, 1.058, 13.333], [10.125, 5.47, 15.835], [7.067, 10.031, 17.211], [5.487, 5.486, 15.932]]}, "structure_after_r2SCAN": {"cell_angstrom": [10.5, 10.5, 30.0], "elements": "Si O O O O O O Si O Si O O Si O Si Si O O O O O O O Si O Si Si Si O Si O O Si O Si O O O Si Si O O O O O O Si Si O O O O O O Si Si O O O O O Si Si O O O O Si O Si O Si O Hf Hf O Hf Hf Hf O O Hf Hf O O Hf Hf O Hf O O O O O O O Hf O Hf Hf O O O Hf O O O O O O Hf O O Hf O O O Hf O O O Hf O O O Hf O Hf O O O O O O O Hf Hf O Hf Hf O O O O O O Ti Ti Ti Ti O O Ti O O O C O C Ti O O O O O O O O", "tags": "000101010101000101100110101010011100000101101001111000110010110010111110122221212221221211212122211112212211221111111222222112211121212112212111111111111111111111111111", "positions_angstrom": [[4.192, 7.309, 6.596], [10.113, 2.678, 7.272], [5.676, 0.878, 5.474], [3.127, 2.843, 11.118], [7.445, 2.252, 6.979], [4.199, 7.372, 12.507], [2.158, 2.069, 6.75], [5.386, 8.402, 12.049], [2.629, 6.923, 6.368], [0.168, 4.106, 14.974], [1.363, 6.406, 8.696], [2.377, 6.095, 11.161], [7.486, 5.762, 8.93], [6.693, 7.176, 8.817], [5.198, 10.013, 6.293], [8.287, 0.32, 10.073], [8.448, 8.192, 6.729], [7.757, 5.765, 10.549], [9.132, 8.036, 11.784], [10.499, 6.681, 6.329], [5.989, 3.708, 5.606], [5.387, 2.094, 12.13], [0.719, 8.076, 10.464], [3.377, 1.341, 7.546], [9.604, 1.811, 18.655], [1.363, 6.176, 7.069], [5.402, 0.11, 17.054], [5.959, 2.256, 6.356], [5.434, 9.887, 12.697], [1.162, 3.162, 7.432], [6.44, 9.789, 7.314], [8.726, 5.813, 12.91], [1.079, 6.488, 10.289], [1.266, 1.428, 13.133], [8.837, 1.728, 7.577], [5.156, 6.067, 6.236], [8.263, 9.516, 9.132], [6.666, 4.734, 7.976], [5.213, 7.354, 9.434], [9.862, 4.791, 12.308], [4.788, 8.552, 5.69], [4.279, 9.382, 17.049], [4.792, 6.033, 10.25], [4.737, 2.256, 7.456], [6.884, 0.507, 10.805], [1.644, 3.34, 8.988], [6.424, 5.077, 6.382], [6.268, 0.742, 12.283], [5.106, 1.006, 18.424], [4.093, 3.278, 16.932], [9.027, 3.394, 12.17], [8.926, 6.031, 8.247], [8.643, 1.626, 9.184], [3.774, 10.405, 6.962], [4.121, 3.072, 12.384], [8.07, 6.805, 11.822], [4.245, 7.67, 8.194], [7.83, 5.786, 5.882], [5.188, 8.611, 10.448], [1.404, 4.589, 6.746], [0.506, 4.621, 13.451], [10.301, 9.065, 11.365], [8.938, 6.659, 6.736], [8.978, 0.225, 6.964], [9.485, 2.986, 14.872], [2.813, 1.052, 9.043], [10.474, 5.453, 10.933], [2.169, 2.158, 10.044], [1.14, 1.187, 10.897], [3.906, 6.02, 11.623], [6.72, 7.521, 12.309], [8.029, 9.513, 7.522], [5.857, 9.076, 19.272], [9.344, 1.466, 23.993], [4.096, 9.3, 22.892], [0.597, 7.86, 24.416], [5.845, 1.464, 23.994], [6.08, 3.22, 16.283], [9.344, 6.716, 23.992], [4.242, 6.806, 20.77], [2.346, 8.183, 22.6], [7.594, 9.302, 22.895], [2.346, 6.712, 23.989], [4.084, 4.333, 20.687], [0.592, 5.42, 24.359], [0.595, 4.049, 22.89], [7.549, 8.18, 18.549], [7.59, 5.422, 24.365], [7.902, 3.159, 18.852], [0.515, 9.579, 20.665], [7.596, 2.614, 24.419], [7.406, 2.022, 17.174], [5.845, 2.935, 22.604], [0.617, 6.84, 20.49], [7.596, 7.864, 24.42], [4.094, 7.861, 24.418], [7.594, 4.052, 22.893], [2.149, 1.923, 18.773], [0.659, 8.274, 18.934], [5.786, 0.308, 20.288], [7.702, 9.635, 20.804], [2.345, 2.932, 22.598], [4.093, 2.611, 24.418], [2.327, 0.496, 20.317], [7.59, 0.173, 24.368], [9.333, 0.213, 22.408], [7.747, 7.151, 16.858], [5.167, 1.219, 15.865], [0.598, 2.611, 24.417], [2.341, 0.208, 22.407], [9.398, 5.737, 20.311], [5.864, 3.807, 18.897], [2.56, 7.317, 18.963], [3.929, 3.017, 19.035], [9.596, 4.403, 18.732], [6.758, 3.43, 14.466], [5.49, 6.729, 18.617], [0.596, 9.299, 22.891], [9.344, 8.187, 22.604], [5.84, 0.212, 22.408], [0.592, 0.17, 24.36], [4.095, 4.05, 22.891], [2.342, 5.458, 22.406], [4.062, 1.616, 20.563], [2.028, 9.887, 18.645], [5.845, 6.713, 23.992], [5.839, 5.461, 22.406], [2.375, 5.745, 20.329], [7.584, 4.486, 17.158], [9.534, 6.976, 18.561], [4.096, 0.17, 24.363], [1.095, 8.309, 16.932], [5.846, 8.186, 22.604], [3.92, 9.531, 20.697], [9.333, 5.462, 22.407], [5.887, 5.498, 20.206], [2.96, 2.248, 15.596], [9.345, 2.937, 22.604], [2.345, 1.463, 23.991], [9.28, 0.377, 20.307], [4.095, 5.419, 24.362], [7.586, 6.777, 20.126], [7.71, 4.302, 20.676], [0.562, 4.291, 20.787], [0.573, 1.682, 20.668], [9.418, 0.274, 15.817], [8.618, 0.493, 17.194], [8.192, 2.667, 13.662], [4.305, 7.965, 19.374], [0.68, 2.989, 19.339], [0.952, 9.886, 12.271], [1.438, 3.473, 15.712], [8.884, 5.771, 17.106], [7.468, 1.526, 20.056], [2.155, 0.491, 15.917], [3.59, 2.715, 13.843], [5.47, 6.58, 15.439], [5.524, 7.678, 15.09], [1.119, 0.723, 12.176], [2.393, 9.53, 16.87], [4.368, 4.684, 12.396], [2.218, 4.32, 18.93], [9.481, 10.422, 11.05], [9.213, 9.6, 18.601], [7.507, 1.008, 13.287], [10.083, 5.378, 15.823], [6.916, 9.924, 17.141], [5.348, 5.465, 15.766]]}, "run_times": ["melt and quench of 2 cells with the learned potential PET-MAD, 64 runs (168 atoms): 2,254 to 6,858 s each on 4 vCPUs (AMD EPYC, Intel Xeon).", "r²SCAN relaxation, 124 runs (168 atoms): 97 to 1,110 s each on 16 vCPUs (AMD EPYC, Intel Xeon).", "HSE06 single point, 4 runs (168 atoms): 434 to 783 s each on 16 vCPUs (AMD EPYC, Intel Xeon)."]}